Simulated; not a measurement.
{"formula": "C7H9AuCl2N", "space_group": "C2/m", "property": "band gap", "method": {"name": "HSE06, without phonons or spin–orbit coupling, but for the values that name the coupling", "program": "dft", "known_error": ""}, "notes": ["The change that spin–orbit coupling makes to the gap is from HSE06 made self-consistent with it.", "Coordinates of k are in the reciprocal axes of the conventional cell."], "values": {"band_gap_eV": 2.35, "gap_type": "indirect", "valence_top_at": "zone-boundary point k = (1, 0, −0.5)", "conduction_bottom_at": "zone-boundary point k = (0.5, 0.5, 0)", "least_direct_gap_eV": 2.41, "least_direct_gap_at": "Γ", "band_gap_with_spin_orbit_eV": 2.28, "least_direct_gap_with_spin_orbit_eV": 2.34}, "structure": {"cell": {"a": 17.562, "b": 6.556, "c": 8.025, "beta": 109.47}, "sites": [["N", "4i", 0.1191, 0, 0.1623], ["H", "4i", 0.0136, 0, 0.3223], ["H", "4i", 0.0945, 0, 0.8279], ["H", "4i", 0.2305, 0, 0.5921], ["H", "4i", 0.3059, 0, 0.1363], ["H", "4i", 0.3425, 0, 0.4667], ["H", "8j", 0.0785, 0.1352, 0.5047], ["H", "8j", 0.1852, 0.1346, 0.8549], ["Au", "2a", 0, 0, 0], ["Au", "2b", 0, 0.5, 0], ["C", "4i", 0.0733, 0, 0.4218], ["C", "4i", 0.138, 0, 0.3405], ["C", "4i", 0.1593, 0, 0.8961], ["C", "4i", 0.1792, 0, 0.0915], ["C", "4i", 0.2179, 0, 0.4507], ["C", "4i", 0.2598, 0, 0.1986], ["C", "4i", 0.2799, 0, 0.3805], ["Cl", "4i", 0.362, 0, 0.8648], ["Cl", "4i", 0.4826, 0, 0.2731]], "relaxed_in": "r²SCAN+rVV10", "starting_structure": "a measured one from the Crystallography Open Database"}, "ground_state": {"method": "r²SCAN+rVV10", "program": "dft", "energy_above_hull_meV_per_atom": 175, "band_gap_eV": 1.45, "band_gap_with_spin_orbit_eV": 1.36, "magnetic_order": "none"}, "notes_on_the_results": {"notes": ["The remaining notes are on the crystal's structure and ground state.", "Its volume ends 8% smaller than in the measured structure from which it began. The calculation leaves out thermal and zero-point expansion."]}, "run_times": {"this_property": ["HSE06 single point with band energies (40 atoms, 48 k-points, bands at 4 k-points): 19 s on 32 vCPUs (AMD EPYC).", "HSE06 single point with band energies (40 atoms, 9 k-points, bands at 2 k-points): 30 s on 16 vCPUs (Intel Xeon).", "HSE06+SOC single point with band energies (40 atoms, 9 k-points, bands at 2 k-points): 68 s on 32 vCPUs (Intel Xeon).", "Together these used 54 vCPU-minutes."]}}